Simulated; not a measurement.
{"material": "amorphous Sn₅₀In₂₉Mg₂₁ oxide", "family": "amorphous oxide semiconductors", "design": {"base": "Sn", "second": "Mg", "second_percent": 21, "third": "In", "third_percent": 29, "fourth": null, "fourth_percent": 0}, "nominal_atomic_percent": {"In": 10.96, "Mg": 7.94, "O": 62.19, "Sn": 18.9}, "method": "One cell of this glass, which learned potentials quenched from the melt and DFT then relaxed. One cell's values scatter about the glass's. Springs kept the hot anions from pairing. So fast a quench leaves more disorder than a real glass has, and the composition may really crystallise or unmix. VASP then calculated the cells in r²SCAN+rVV10 at one k-point, without spin. A cell counts as relaxed if no force is over 0.15 eV/Å. A learned potential proposes how the ions follow a strain or a field, and directions in which it slides are pinned. That can leave one cell's modulus a fifth too high. The moduli are Voigt's averages, an upper bound. Neighbours are counted within 1.32 times the cation's usual distance to its three nearest anions, and their means are over the cations. The mean bond length averages each kind of bond's median. The formation energy is from the elements' crystals and molecules, whose runs had their own cutoff and k-meshes, with no correction. The electrons' responses are plain r²SCAN's. ε∞ is from our DFT code, by perturbation theory on a 3×3×3 mesh, with the cells as VASP had relaxed them. The ions' part of κ is VASP's, with Born charges from a finite field at one k-point. The spectrum is VASP's, of independent electrons on a 3×3×3 mesh, with the empty bands raised by HSE06's shift. Tauc's line is fitted where α is 30,000 to 200,000 per cm, and no gap is given where it ends well below the cells' lowest transitions. The index is at 633 nm, from our DFT code's ε∞, with that spectrum's dispersion.", "check_against_measurements": {"summary": "Against measurements on dense films and bulk glasses of oxides and oxynitrides, this method's mean error, and its root-mean-square error in a change, were: density 1% low and 5% (45 cases); Young's modulus 18% low and 21% (29 cases); index 1% high and 3% (34 cases); dielectric constant κ 3% low and 37% (76 cases); Tauc gap 13% low and 23% (31 cases, and 1 with no value). Over amorphous materials of all sorts, they were 1% high and 2% for 50 bond lengths, and 1% high and 13% for 53 coordination numbers. No formation energy or thermal conductivity was compared. Those cases had ε∞ from VASP's finite field at one k-point, so the index and κ with our DFT code's ε∞ haven't been compared with measurements.", "properties": {"density": {"bar": "met", "least_change_taken_as_resolved": "12%"}, "Young's modulus": {"bar": "missed, with an error in a change of 21% (23% among films), against a bar of 11% and 64% for predicting no change", "least_change_taken_as_resolved": "26%"}, "refractive index": {"bar": "missed, with an error in a change of 4.1% among films, against a bar of 3.5% and 19% for predicting no change", "least_change_taken_as_resolved": "7%"}, "dielectric constant κ": {"bar": "missed, with an error in a change of 37% (45% among films), against a bar of 15% and 90% for predicting no change", "least_change_taken_as_resolved": "57%"}, "mean bond length": {"bar": "missed, with an error in a change of 2.7% among films, against a bar of 2% and 22% for predicting no change", "least_change_taken_as_resolved": "4%"}, "mean coordination number": {"bar": "missed, with an error in a change of 13% (15% among films), against a bar of 10% and 69% for predicting no change", "least_change_taken_as_resolved": "17%"}}}, "atoms_in_the_cell": {"In": 10, "Mg": 8, "O": 61, "Sn": 19}, "density_g_per_cm3": 6.279, "youngs_modulus_gpa": 142.87, "mean_coordination": 5.676, "mean_bond_length_angstrom": 2.087, "formation_energy_ev_per_atom": -1.985, "static_dielectric_constant": 15.848, "refractive_index": 2.088, "bulk_modulus_gpa": 117.272, "shear_modulus_gpa": 55.079, "electronic_dielectric_constant": 4.162, "hse06_gap_between_levels_at_gamma_ev": 2.552, "failures": [], "structure_from_the_learned_potential": {"cubic_cell_side_angstrom": 10.657, "positions_angstrom": {"In": [[9.214, 4.772, 6.588], [5.608, 10.157, 5.02], [2.591, 10.567, 2.753], [6.109, 7.422, 3.115], [1.127, 6.889, 8.101], [3.214, 4.589, 10.023], [3.907, 0.374, 10.376], [8.788, 7.956, 5.647], [0.883, 2.013, 0.937], [9.082, 5.624, 3.313]], "Mg": [[0.775, 6.471, 5.04], [6.136, 0.705, 8.2], [10.287, 9.16, 2.793], [7.839, 1.836, 10.587], [8.542, 1.727, 6.254], [3.202, 0.865, 6.921], [1.331, 6.135, 1.749], [3.753, 8.874, 7.968]], "O": [[4.609, 6.726, 4.607], [9.687, 2.484, 10.621], [7.672, 7.824, 10.291], [8.59, 8.59, 1.827], [10.513, 2.191, 5.796], [6.573, 2.232, 9.227], [5.718, 8.578, 1.515], [10.273, 3.764, 8.174], [3.852, 9.692, 6.109], [9.989, 5.587, 1.369], [2.202, 6.755, 3.541], [4.271, 0.208, 8.423], [7.924, 2.691, 4.48], [0.75, 10.633, 1.617], [9.963, 7.447, 3.962], [2.44, 4.409, 5.231], [4.737, 3.664, 0.665], [2.051, 7.401, 6.243], [5.026, 7.398, 7.348], [3.064, 9.37, 0.817], [1.859, 1.371, 4.223], [2.667, 6.372, 0.323], [2.386, 2.54, 7.841], [10.183, 6.605, 6.705], [7.802, 4.589, 10.148], [5.776, 1.146, 3.692], [4.94, 3.617, 3.492], [9.338, 1.103, 8.031], [1.333, 3.824, 10.607], [7.152, 5.832, 7.777], [9.726, 9.654, 6.373], [1.97, 4.249, 2.67], [1.35, 9.406, 4.152], [6.733, 0.793, 6.284], [10.376, 4.74, 4.694], [4.139, 9.335, 3.529], [7.635, 3.395, 6.844], [5.479, 6.125, 10.235], [4.707, 6.112, 2.077], [4.663, 4.067, 8.553], [4.957, 8.648, 9.633], [0.568, 8.011, 1.232], [2.447, 5.305, 8.15], [7.326, 5.903, 2.329], [9.509, 0.124, 3.936], [7.841, 5.956, 5.176], [5.714, 0.592, 0.758], [8.324, 0.551, 1.364], [10.251, 6.28, 9.534], [3.248, 1.488, 1.483], [2.056, 8.528, 8.988], [7.11, 2.939, 1.694], [1.442, 0.804, 9.808], [7.663, 8.458, 7.527], [6.761, 8.37, 4.85], [5.287, 4.537, 5.981], [4.338, 2.224, 6.137], [10.019, 9.096, 9.763], [7.439, 10.438, 9.499], [1.346, 0.261, 7.026], [10.346, 2.682, 2.679]], "Sn": [[4.207, 7.588, 0.532], [0.989, 3.21, 4.204], [3.449, 3.978, 6.941], [1.196, 9.492, 10.548], [7.195, 9.656, 0.718], [8.62, 1.678, 2.927], [6.344, 4.849, 0.971], [10.03, 4.367, 10.143], [5.977, 2.708, 5.139], [9.48, 7.418, 0.385], [6.048, 6.371, 6.021], [8.941, 9.819, 8.267], [6.642, 4.001, 8.498], [6.396, 7.425, 8.851], [5.175, 2.15, 1.997], [3.561, 5.155, 3.56], [0.553, 1.872, 8.079], [3.014, 8.274, 4.814], [0.411, 0.202, 5.277]]}}, "structure_relaxed_by_dft": {"cubic_cell_side_angstrom": 10.655, "positions_angstrom": {"In": [[9.214, 4.769, 6.584], [5.604, 10.165, 5.023], [2.585, 10.563, 2.754], [6.124, 7.42, 3.111], [1.124, 6.894, 8.099], [3.214, 4.587, 10.017], [3.884, 0.388, 10.369], [8.78, 7.957, 5.647], [0.893, 2.022, 0.952], [9.076, 5.604, 3.316]], "Mg": [[0.762, 6.491, 5.038], [6.142, 0.699, 8.203], [10.275, 9.158, 2.8], [7.858, 1.806, 10.568], [8.539, 1.731, 6.252], [3.206, 0.863, 6.923], [1.332, 6.136, 1.748], [3.756, 8.877, 7.969]], "O": [[4.605, 6.729, 4.607], [9.696, 2.479, 10.625], [7.669, 7.821, 10.289], [8.572, 8.584, 1.833], [10.511, 2.196, 5.8], [6.583, 2.228, 9.227], [5.713, 8.577, 1.52], [10.259, 3.762, 8.177], [3.85, 9.691, 6.111], [9.984, 5.578, 1.369], [2.198, 6.753, 3.538], [4.275, 0.207, 8.418], [7.928, 2.707, 4.478], [0.742, 10.634, 1.619], [9.949, 7.444, 3.955], [2.451, 4.394, 5.225], [4.734, 3.655, 0.66], [2.044, 7.401, 6.241], [5.019, 7.392, 7.35], [3.062, 9.371, 0.822], [1.861, 1.369, 4.223], [2.665, 6.37, 0.318], [2.388, 2.542, 7.834], [10.171, 6.608, 6.706], [7.811, 4.598, 10.142], [5.797, 1.148, 3.686], [4.94, 3.617, 3.483], [9.334, 1.102, 8.028], [1.333, 3.824, 10.596], [7.151, 5.833, 7.77], [9.739, 9.639, 6.378], [1.965, 4.241, 2.665], [1.345, 9.396, 4.153], [6.743, 0.786, 6.29], [10.383, 4.744, 4.698], [4.144, 9.342, 3.528], [7.627, 3.398, 6.834], [5.484, 6.123, 10.237], [4.707, 6.108, 2.077], [4.672, 4.073, 8.545], [4.96, 8.648, 9.632], [0.559, 8.011, 1.233], [2.447, 5.308, 8.144], [7.327, 5.898, 2.32], [9.504, 0.132, 3.94], [7.834, 5.949, 5.163], [5.696, 0.581, 0.757], [8.313, 0.542, 1.371], [10.256, 6.282, 9.535], [3.236, 1.5, 1.492], [2.062, 8.528, 8.995], [7.113, 2.938, 1.687], [1.451, 0.806, 9.812], [7.656, 8.459, 7.529], [6.755, 8.372, 4.857], [5.277, 4.544, 5.965], [4.344, 2.22, 6.13], [10.022, 9.084, 9.751], [7.45, 10.44, 9.503], [1.348, 0.265, 7.032], [10.343, 2.689, 2.687]], "Sn": [[4.204, 7.588, 0.533], [0.993, 3.208, 4.211], [3.451, 3.98, 6.94], [1.191, 9.491, 10.551], [7.182, 9.651, 0.715], [8.614, 1.685, 2.924], [6.346, 4.836, 0.967], [10.026, 4.369, 10.145], [5.979, 2.723, 5.131], [9.469, 7.409, 0.391], [6.044, 6.373, 6.017], [8.943, 9.816, 8.26], [6.651, 3.997, 8.498], [6.396, 7.417, 8.848], [5.175, 2.143, 1.992], [3.561, 5.155, 3.556], [0.552, 1.875, 8.085], [3.018, 8.271, 4.811], [0.414, 0.197, 5.282]]}}, "run_times": ["r²SCAN response to a field in our DFT code, 4 runs (98 to 103 atoms): 27 to 36 s each on one H100."]}